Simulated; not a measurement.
{"formula": "Mg2HgZnSe4", "space_group": "I-42m", "property": "point defect", "of": {"defect": "Zn on Mg's site"}, "method": {"name": "HSE06 supercell at one k-point, with the atoms held where r²SCAN+rVV10 left them after a search in PBEsol, and corrected for its size", "program": "VASP 6.6.1, with our DFT code for the band gap and the permittivities, and pydefect 0.10.1 for the correction", "known_error": "This sort of defect wasn't checked systematically, but donors' levels deeper than 0.1 eV were 0.3 eV from measured ones on average, and anion vacancies' 0.5 eV."}, "notes": ["Charges from +2 to −2 were calculated, in a supercell of 48 atoms whose images lie 11.1 Å apart. There, at one mean-value k-point, away from Γ, VASP relaxed 16 defect structures with PBEsol, and then, with r²SCAN+rVV10, the best at each charge that the defect held. A relaxation stops, often at its first step in the second functional, once it is predicted to gain under 4 meV more in the first or 8 meV in the second, and that gain is counted. One that runs out of steps may have up to 50 meV left. The size correction (after Kumagai and Oba) uses a static permittivity of 9.8 to 10.1 by axis.", "An electron that might trap itself beside it wasn't sought. Only the nearest neighbours are listed, so longer bonds may be left out.", "The remaining notes are on the crystal's structure and ground state.", "The gap in r²SCAN+rVV10 is typically 20 to 30% too narrow, by our tests.", "With spin–orbit coupling a gap in r²SCAN+rVV10 is usually too narrow, so it needn't be nearer the real one than the gap without."], "values": {"host_band_gap_eV": 2.13, "stable_charges": [0], "transition_levels": []}, "structure": {"cell": {"a": 5.936, "c": 11.681}, "sites": [["Mg", "4d", 0, 0.5, 0.25], ["Hg", "2a", 0, 0, 0], ["Zn", "2b", 0, 0, 0.5], ["Se", "8i", 0.2338, 0.2338, 0.3747]], "relaxed_in": "r²SCAN+rVV10", "starting_structure": "a calculated one from the Alexandria database"}, "ground_state": {"method": "r²SCAN+rVV10", "program": "our DFT code", "energy_above_hull_meV_per_atom": 29, "magnetic_order": "none"}, "notes_on_the_results": {"notes": ["VASP then ran HSE06 on two of the defect's structures and on the perfect cell, with the atoms held. Those are the states that were stable in r²SCAN or might become so, and the hybrid hasn't tested any other charge. The valence-band top is the perfect cell's highest level, moved by r²SCAN's step from its k-point to the true top, and the gap of 2.1 eV is HSE06's by our DFT code. These values leave out spin–orbit coupling, which narrows the ground state's gap by 0.11 eV.", "The defect is neutral at every Fermi level, with no level found in the gap. No positive state was found to be stable in the gap (though the crossing (+2/0) lies only 0.03 eV inside the valence band). No negative state was found to be stable in the gap.", "Counting from the valence-band top, the study from r²SCAN+rVV10's energies, in the same gap, has no level in the gap.", "At a charge of 0, it has 4 Se at 2.45 Å, where Mg had 4 Se at 2.56 Å."]}, "run_times": {"this_property": ["Our DFT code, r²SCAN single point, 2 runs (8 atoms): 8 s (75 k-points) and 9 s (200 k-points) on 4 vCPUs (Intel Xeon 6975P-C).", "Our DFT code, r²SCAN single point with band energies, 3 runs (8 atoms): from 9 s (75 k-points, bands at 3 k-points) to 15 s (75 k-points, bands at 49 k-points) on 4 vCPUs, summing to 33 s.", "Our DFT code, HSE06 single point (8 atoms, 75 k-points): 30 s on 16 vCPUs (AMD EPYC).", "Our DFT code, r²SCAN DFPT Γ-point phonons, permittivity and Born charges with their ground state (8 atoms, 75 k-points, 7×7×7 k-mesh for the density and further k-points of its own for the field's response): 88 s on 4 vCPUs (AMD EPYC 9R45).", "pydefect, finite-size charge corrections, 15 runs: 2 to 3 s each on 4 vCPUs (AMD EPYC), summing to 39 s.", "Its runs, timed or not, include those on the perfect crystal, and the semilocal search for the defect's structures."]}}